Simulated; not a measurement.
{"formula": "TaPd9In2", "space_group": "P4/mmm", "property": "relaxed structure and formation energy", "method": {"name": "r²SCAN", "program": "dft", "known_error": "On alloys and other crystals with few anions or none in our tests, it missed measured formation enthalpies by 0.05 eV per atom and volumes by 1.5% on average. Its competing phases and elements may have used any of our builds. Put on one zero, their energies agreed within 0.13 meV per atom in nine of ten, but about one magnetic run in fifty ended in another state."}, "notes": ["A learned potential took the relaxation's first steps, and DFT finished it. No distortion of lower symmetry was looked for, except any that an order of spins or orbitals brings, so the crystal may be unstable against one.", "The values with spin–orbit coupling rest on a further run, with no atom moved. All the others leave it out.", "The hull is built from a list of measured and predicted phases of these elements, in the same method. Most of those were relaxed by a learned potential and then loosely by DFT, which in a few left the potential's cell as it was.", "In our tests the cohesive energies of 22 transition metals missed by 0.4 eV per atom on average, and a compound carries its elements' errors in proportion.", "The states at the Fermi level are averaged over about 0.1 eV.", "A label such as Pd1 counts that element's sites, in the structure's order.", "The formation energy is relative to bcc Ta, fcc Pd (ferromagnetic in r²SCAN, unlike the real metal; the moments lower that metal by about 10 meV per Pd atom) and tetragonal In.", "Our list of phases has no other structure of this formula, so none was compared."], "structure": {"cell": {"a": 3.963, "c": 12.008}, "sites": [["Ta", "1a", 0, 0, 0], ["Pd", "1c", 0.5, 0.5, 0], ["Pd", "2e", 0, 0.5, 0.5], ["Pd", "2h", 0.5, 0.5, 0.3286], ["Pd", "4i", 0, 0.5, 0.1572], ["In", "2g", 0, 0, 0.3351]], "relaxed_in": "r²SCAN", "before_relaxation": {"source": "a calculated one from the Alexandria database", "space_group": "P4/mmm", "cell": {"a": 4.004, "c": 12.098}, "sites": [["Ta", "1a", 0, 0, 0], ["Pd", "1c", 0.5, 0.5, 0], ["Pd", "2e", 0, 0.5, 0.5], ["Pd", "2h", 0.5, 0.5, 0.3285], ["Pd", "4i", 0, 0.5, 0.1572], ["In", "2g", 0, 0, 0.3344]]}}, "values": {"formation_energy_eV_per_atom": -0.531, "energy_above_hull_meV_per_atom": 0, "cohesive_energy_eV_per_atom": 4.67, "band_gap_eV": 0.0, "states_at_fermi_level_per_eV_per_atom": 0.25, "unenhanced_sommerfeld_coefficient_mJ_per_K2_per_mol_of_atoms": 0.6, "density_g_per_cm3": 12.05, "volume_Å3_per_atom": 15.72, "magnetic_order": "none", "formation_energy_with_spin_orbit_eV_per_atom": -0.529, "band_gap_with_spin_orbit_eV": 0.0, "states_at_fermi_level_with_spin_orbit_per_eV_per_atom": 0.26, "dimensions_of_bonding": 3, "is_polar": false, "nearest_neighbours_Å": {"Pd–Pd": 2.74, "Ta–Pd": 2.74, "Pd–In": 2.8}, "neighbours": {"Ta": "12 Pd (8 at 2.74 and 4 at 2.80 Å) [cuboctahedron]", "Pd1": "8 Pd at 2.74 Å and 4 Ta at 2.80 Å [cuboctahedron]", "Pd2": "4 In at 2.80 Å and 8 Pd (4 at 2.80 and 4 at 2.86 Å) [cuboctahedron]", "Pd3": "4 In at 2.80 Å and 8 Pd at 2.86 Å [cuboctahedron]", "Pd4": "2 Ta at 2.74 Å, 8 Pd (2 at 2.74, 4 at 2.80 and 2 at 2.86 Å) and 2 In at 2.91 Å [cuboctahedron]", "In": "12 Pd (8 at 2.80 and 4 at 2.91 Å) [cuboctahedron]"}, "shortest_distances_of_other_pairs_Å": {"In–In": 3.96, "Ta–Ta": 3.96}, "lowest_mixture_of_other_formulas": [{"formula": "TaPd6In", "space_group": "P4/mmm", "share_of_atoms": 0.667, "formation_energy_eV_per_atom": -0.538, "structure_is_from": "Alexandria"}, {"formula": "Pd3In", "space_group": "I4/mmm", "share_of_atoms": 0.333, "formation_energy_eV_per_atom": -0.503, "structure_is_from": "the Materials Project"}], "energy_above_that_mixture_meV_per_atom": -5}, "notes_on_the_results": {"notes": ["The relaxed crystal is itself among the listed phases, one from Alexandria.", "No lower state came from starting with parallel spins."]}, "run_times": {"relaxation_and_ground_state": ["The learned potential PET-MAD, first guess at the structure, which DFT may not use (12 atoms): 16 s on 4 vCPUs (AMD EPYC).", "r²SCAN single point, 5 runs (12 atoms): from 8 s (243 k-points, light settings) to 21 s (486 k-points) on 4 vCPUs, summing to 73 s.", "r²SCAN relaxation (12 atoms, 196 k-points, 5 steps): 23 s on 4 vCPUs (Intel Xeon 6975P-C).", "r²SCAN single point with band energies (12 atoms, 256 k-points, bands at 126 k-points): 39 s on 4 vCPUs (Intel Xeon 6975P-C).", "r²SCAN single point with density of states (12 atoms, 150 k-points, 1,200-point k-mesh for the density of states): 23 s on 4 vCPUs (AMD EPYC 9R45).", "r²SCAN+SOC single point with density of states (12 atoms, 150 k-points, 1,200-point k-mesh for the density of states): 4 s on one H100 GPU.", "Together these used 12 vCPU-minutes and 4 s of an H100."]}}